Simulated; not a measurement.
{"formula": "MgGaAlTe2Se2", "space_group": "P1", "property": "phonon spectrum", "method": {"name": "harmonic phonons by finite displacements in r²SCAN+rVV10", "program": "The DFT code for the forces and phonopy 4.13 for the interpolation, with our own scripts for the force constants and sums", "known_error": "In our tests of r²SCAN on insulators without moments, the highest optical frequency at Γ, without any longitudinal shift, was typically 1.3% from the measured one (91 crystals) and the entropy at 298 K 1.2% (62), with nine in ten within about 6 and 4%, but one soft polar mode was 30% too low."}, "notes": ["The force constants are from frozen waves at 8 distinct wavevectors, on a superlattice that is at least 11 Å across.", "The LO–TO splitting is from Born charges and ε∞ found by perturbation theory with r²SCAN.", "The optical frequencies at Γ are without the shift of the longitudinal modes.", "The sums over the modes are given whether or not the crystal survives to each temperature, and leave out anharmonicity and thermal expansion.", "An instability between the calculated wavevectors could be missed, as could a weak one to a uniform strain.", "The Debye temperature is that of a Debye spectrum with the same mean frequency, and can lie far from the usual one, which rests on the sound waves.", "The dispersion's lines are in the reciprocal axes of the conventional cell, and run from Γ up to the wave that doubles the primitive cell. A point with * is interpolated, which is least sure for the lowest branches, and can make a real mode imaginary. At ζ = 0 the longitudinal modes have their shift for that direction.", "Wavevectors q are in the reciprocal axes of the conventional cell.", "The values leave out spin–orbit coupling.", "The remaining notes are on the crystal's structure and ground state.", "The gap in r²SCAN+rVV10 is typically 20 to 30% too narrow, by our tests."], "structure": {"cell": {"a": 5.929, "b": 5.993, "c": 6.935, "alpha": 114.31, "beta": 114.51, "gamma": 90.22}, "sites": [["Mg", "1a", 0, 0, 0], ["Ga", "1a", 0.5007, 0.4612, 0.0058], ["Al", "1a", 0.7255, 0.2263, 0.5034], ["Te", "1a", 0.1303, 0.5826, 0.7235], ["Te", "1a", 0.8858, 0.8428, 0.2822], ["Se", "1a", 0.3891, 0.3687, 0.2694], ["Se", "1a", 0.5996, 0.1052, 0.7407]], "relaxed_in": "r²SCAN+rVV10", "starting_structure": "a calculated one from the Open Quantum Materials Database"}, "values": {"has_imaginary_modes": false, "highest_frequency_cm-1": 368, "optical_frequencies_at_gamma_cm-1": [69, 71, 89, 98, 99, 116, 117, 153, 175, 209, 219, 234, 243, 257, 277, 299, 340, 349], "highest_longitudinal_frequency_at_gamma_cm-1": 368, "frequencies_at_zone_boundary_cm-1": {"q = (1/2, 0, 1/2)": [37, 51, 65, 68, 80, 84, 90, 97, 112, 123, 145, 167, 211, 220, 237, 253, 263, 275, 292, 350, 365], "q = (0, 1/2, 1/2)": [37, 50, 68, 69, 75, 81, 93, 99, 112, 125, 145, 162, 210, 224, 235, 242, 267, 284, 290, 347, 367], "q = (1/2, 1/2, 0)": [42, 48, 54, 59, 61, 71, 86, 92, 118, 139, 158, 169, 210, 224, 237, 248, 258, 285, 298, 352, 358], "q = (1/2, 1/2, 1/2)": [42, 48, 54, 58, 63, 70, 87, 92, 118, 137, 159, 169, 214, 219, 239, 244, 264, 283, 299, 345, 364], "q = (1/2, 0, 0)": [44, 53, 62, 71, 73, 78, 92, 98, 114, 126, 140, 167, 216, 224, 232, 240, 263, 283, 293, 353, 357], "q = (0, 1/2, 0)": [44, 53, 60, 67, 78, 81, 88, 96, 117, 122, 142, 171, 211, 226, 233, 243, 262, 278, 304, 347, 359], "q = (0, 0, 1/2)": [57, 58, 65, 66, 73, 74, 75, 83, 98, 122, 157, 168, 208, 219, 235, 254, 258, 296, 310, 355, 365]}, "dispersion_cm-1": {"(ζ, 0, 0)": {"ζ = 0": [0, 0, 0, 69, 71, 89, 98, 99, 116, 117, 153, 175, 216, 219, 234, 244, 257, 292, 299, 349, 357], "ζ = 1/8*": [14, 19, 28, 68, 74, 86, 97, 98, 114, 119, 153, 174, 216, 220, 233, 244, 258, 291, 298, 350, 357], "ζ = 1/4*": [27, 37, 51, 67, 76, 81, 93, 98, 114, 120, 151, 171, 215, 221, 233, 242, 260, 289, 296, 352, 357], "ζ = 3/8*": [38, 50, 62, 66, 74, 80, 92, 97, 114, 122, 146, 168, 216, 223, 232, 240, 262, 285, 294, 353, 357], "ζ = 1/2": [44, 53, 62, 71, 73, 78, 92, 98, 114, 126, 140, 167, 216, 224, 232, 240, 263, 283, 293, 353, 357]}, "(0, ζ, 0)": {"ζ = 0": [0, 0, 0, 69, 71, 89, 98, 99, 116, 118, 153, 175, 209, 223, 234, 246, 267, 284, 308, 340, 358], "ζ = 1/8*": [14, 21, 26, 69, 72, 86, 96, 99, 115, 119, 153, 174, 210, 223, 233, 246, 267, 283, 307, 342, 358], "ζ = 1/4*": [28, 38, 48, 66, 76, 82, 90, 98, 115, 120, 151, 173, 210, 224, 233, 245, 265, 281, 306, 345, 358], "ζ = 3/8*": [39, 50, 61, 64, 76, 82, 88, 97, 116, 121, 146, 172, 211, 225, 233, 243, 263, 278, 304, 347, 359], "ζ = 1/2": [44, 53, 60, 67, 78, 81, 88, 96, 117, 122, 142, 171, 211, 226, 233, 243, 262, 278, 304, 347, 359]}, "(0, 0, ζ)": {"ζ = 0": [0, 0, 0, 69, 71, 89, 98, 99, 116, 118, 153, 175, 210, 219, 235, 254, 257, 295, 306, 340, 354], "ζ = 1/8*": [14, 20, 26, 68, 71, 87, 95, 97, 111, 122, 155, 173, 210, 219, 235, 254, 257, 295, 306, 342, 355], "ζ = 1/4*": [32, 36, 49, 68, 73, 81, 88, 91, 105, 124, 159, 168, 209, 219, 235, 254, 258, 295, 308, 347, 359], "ζ = 3/8*": [47, 50, 65, 67, 73, 76, 79, 83, 100, 124, 158, 166, 209, 219, 235, 254, 258, 296, 310, 353, 363], "ζ = 1/2": [57, 58, 65, 66, 73, 74, 75, 83, 98, 122, 157, 168, 208, 219, 235, 254, 258, 296, 310, 355, 365]}}, "density_of_states": {"bin_width_cm-1": 20, "percent_of_modes": [0, 2, 10, 15, 11, 5, 4, 5, 5, 0, 5, 9, 6, 5, 7, 2, 0, 7, 3]}, "mean_frequency_cm-1": 170, "mean_frequency_by_element_cm-1": {"Mg": 234, "Ga": 169, "Al": 296, "Te": 105, "Se": 141}, "debye_temperature_of_the_mean_frequency_K": 326, "widest_gap_cm-1": 33, "branch_groups": [{"branches": 12, "range_cm-1": [0, 175], "kinetic_energy_percent": {"Te": 44, "Se": 38}}, {"branches": 2, "range_cm-1": [208, 226], "kinetic_energy_percent": {"Ga": 58, "Te": 20, "Se": 18}}, {"branches": 5, "range_cm-1": [232, 312], "kinetic_energy_percent": {"Mg": 48, "Al": 18, "Se": 16, "Ga": 13}}, {"branches": 2, "range_cm-1": [340, 368], "kinetic_energy_percent": {"Al": 83, "Se": 11}}], "zero_point_energy_meV_per_atom": 31.6, "vibrational_free_energy_meV_per_atom": {"50 K": 31, "100 K": 26, "200 K": 4, "298 K": -28, "600 K": -170, "1000 K": -417}, "vibrational_entropy_J_per_K_mol_atoms": {"50 K": 5.6, "100 K": 14.0, "200 K": 27.0, "298 K": 36.0, "600 K": 52.8, "1000 K": 65.4}, "isochoric_heat_capacity_J_per_K_mol_atoms": {"50 K": 8.8, "100 K": 15.7, "200 K": 21.4, "298 K": 23.2, "600 K": 24.5, "1000 K": 24.8}, "isochoric_specific_heat_at_298_K_J_per_g_K": 0.304, "mean_on_site_force_constant_N_per_m": {"Mg": 86, "Ga": 142, "Al": 154, "Te": 114, "Se": 121}, "rms_displacement_along_one_axis_at_298_K_Å": {"Mg": 0.128, "Ga": 0.112, "Al": 0.115, "Te": 0.114, "Se": 0.115}, "rms_displacement_along_one_axis_at_0_K_Å": {"Mg": 0.062, "Ga": 0.045, "Al": 0.054, "Te": 0.042, "Se": 0.046}, "rms_displacement_by_axis_at_298_K_Å": {"Mg": {"a": 0.123, "b": 0.122, "c": 0.133}, "Ga": {"a": 0.113, "b": 0.111, "c": 0.112}, "Al": {"a": 0.12, "b": 0.119, "c": 0.11}, "Te": {"a": 0.116, "b": 0.112, "c": 0.118}, "Se": {"a": 0.113, "b": 0.116, "c": 0.109}}}, "ground_state": {"method": "r²SCAN+rVV10", "program": "dft", "energy_above_hull_meV_per_atom": 45, "magnetic_order": "none"}, "notes_on_the_results": {"notes": ["The zone's boundary is listed only where a wave doubles the cell. The softest mode there has 61% of its kinetic energy on Te, 17% on Se and 14% on Ga. Te moves furthest."]}, "run_times": {"this_property": ["r²SCAN+rVV10 single point, 190 runs: from 10 s (7 atoms, 192 k-points) to 30 s (14 atoms, 96 k-points) on 16 vCPUs, summing to 61 min.", "r²SCAN DFPT permittivity and Born charges with their ground state (7 atoms, 96 k-points, further k-points of its own for the field's response): 27 s on 16 vCPUs (AMD EPYC).", "phonopy, phonon spectrum and thermal properties from given force constants (7 atoms): 3 s on 4 vCPUs (Intel Xeon).", "phonopy, phonon density of states from given force constants (7 atoms): 3 s on 4 vCPUs (Intel Xeon).", "phonopy, phonon dispersion from given force constants (7 atoms): 2 s on 4 vCPUs (Intel Xeon).", "Together these used 17 vCPU-hours."]}}